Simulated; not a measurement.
{"formula": "La10Sn3Sb3", "space_group": "P-62m", "property": "Mössbauer parameters", "of": {"nucleus": "121Sb"}, "method": {"name": "r²SCAN", "program": "dft", "known_error": "In our tests its isomer shifts missed 16 measured ones by 0.5 mm/s on average, and its quadrupole couplings missed 83 measured ones of various elements, three of them Sb's, by 10% in the median."}, "notes": ["The parameters are for atoms at rest. Velocities are for the γ ray of 37.13 keV. The coupling is eQVzz, for the ground level's tabulated quadrupole moment Q of −543 mb (Stone, IAEA, INDC(NDS)-0833, 2021).", "The hyperfine field rests on the calculated magnetic order, leaves out its orbital and dipolar parts, and isn't given as a value. At Sb in Pd₂MnSb it was 15% too large (Phys. Rev. C 13, OSTI 7362589).", "The isomer shift is against InSb, from the density at the nucleus by a straight line that is fitted to the measured shifts of 16 sites. In our tests that line put InSb itself at +0.47 mm/s, and not at zero. How well it ranks similar crystals hasn't been tested.", "Spin–orbit coupling is left out, which can move the gradients at and beside Sn and Sb. In our tests it moved some heavy elements' by next to nothing, and Bi's in Bi₂Se₃ by over half.", "The gradients are those of the magnetic state, whose order, uneven filling of the orbitals or slight distortion can give a site a gradient or an asymmetry that the structure's symmetry forbids.", "The remaining notes are on the crystal's structure and ground state.", "r²SCAN can give a metal moments that are too large, or that the real one lacks, and can choose the wrong order."], "values": {"sites": {"Sb": {"isomer_shift_mm_per_s": 1.19, "quadrupole_coupling_mm_per_s": -2.93, "Vzz_1e21_V_per_m2": 6.67, "asymmetry": 0.37, "Vzz_axis": "along c", "contact_hyperfine_field_T": null}}}, "structure": {"cell": {"a": 9.622, "c": 6.791}, "sites": [["La", "3f", 0.259, 0, 0], ["La", "3g", 0.74, 0, 0.5], ["La", "4h", "1/3", "2/3", 0.2485], ["Sn", "3f", 0.6158, 0, 0], ["Sb", "3g", 0.3821, 0, 0.5]], "relaxed_in": "r²SCAN", "starting_structure": "a calculated one from the Alexandria database"}, "ground_state": {"method": "r²SCAN", "program": "dft", "energy_above_hull_meV_per_atom": 8, "magnetic_order": "ferromagnetic"}, "notes_on_the_results": {"notes": ["At Sb the calculation gives a contact hyperfine field of −7.3 T, counted as positive along the crystal's net spin moment.", "By Löwdin's projections, Sb's valence shell holds 1.53 s and 3.79 p electrons, of which the p orbital along the axis of Vzz holds 1.25 electrons, and the two across it 1.27 each on average. These counts move charge from anions to cations, so they compare only between sites with like neighbours, and to about 0.03 electron. In our tests an imbalance of under 0.2 electron followed the gradient poorly. In a few test crystals an s electron was worth about −19 mm/s of shift, and a p electron +1."]}, "run_times": {"this_property": ["r²SCAN single point with electric field gradients, 2 runs (16 atoms, spin-polarised): 8.1 min (200 k-points) and 14 min (490 k-points) on 16 vCPUs (AMD EPYC).", "r²SCAN single point (16 atoms, 200 k-points, spin-polarised): 8.4 min on 16 vCPUs (AMD EPYC).", "Together these used 8.2 vCPU-hours."]}}